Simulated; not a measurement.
{"formula": "ScPt3Zn2", "space_group": "P-3m1", "property": "electric field gradients and quadrupole couplings", "method": {"name": "r²SCAN", "program": "dft", "known_error": "These runs use's own PAW data, which differ from the ground state's."}, "notes": ["The gradients are for atoms at rest. Vzz is the tensor's principal value of largest size. A coupling is the size of eQVzz/h, for the isotope's tabulated quadrupole moment Q (Stone, IAEA, INDC(NDS)-0833, 2021). A site's number counts its element's sites in the structure's order.", "Spin–orbit coupling is left out, which can move the gradients at and beside Pt. In our tests it moved some heavy elements' by next to nothing, and Bi's in Bi₂Se₃ by over half."], "caution": "Some of these results are doubtful; see the notes after them.", "structure": {"cell": {"a": 4.419, "c": 10.851}, "sites": [["Sc", "2d", "1/3", "2/3", 0.1714], ["Pt", "2c", 0, 0, 0.2634], ["Pt", "2d", "1/3", "2/3", 0.4233], ["Pt", "2d", "1/3", "2/3", 0.9177], ["Zn", "1a", 0, 0, 0], ["Zn", "1b", 0, 0, 0.5], ["Zn", "2d", "1/3", "2/3", 0.6663]], "relaxed_in": "r²SCAN", "starting_structure": "a calculated one from the Alexandria database"}, "values": {"sites": {"Sc": {"Vzz_1e21_V_per_m2": -0.23, "asymmetry": 0.0, "isotope": "45Sc", "quadrupole_coupling_size_MHz": 1.24, "highest_NQR_line_MHz": 0.265}, "Pt1": {"Vzz_1e21_V_per_m2": -3.82, "asymmetry": 0.0, "Vzz_axis": "along c (towards a neighbouring Zn)"}, "Pt2": {"Vzz_1e21_V_per_m2": 7.97, "asymmetry": 0.0, "Vzz_axis": "along c (along its bonds to Sc and Zn)"}, "Pt3": {"Vzz_1e21_V_per_m2": -2.31, "asymmetry": 0.0, "Vzz_axis": "along c (along its bonds to Sc and Zn)"}, "Zn1": {"Vzz_1e21_V_per_m2": 1.06, "asymmetry": 0.0, "isotope": "67Zn", "quadrupole_coupling_size_MHz": 3.12, "highest_NQR_line_MHz": 0.935}, "Zn2": {"Vzz_1e21_V_per_m2": -1.56, "asymmetry": 0.0, "isotope": "67Zn", "quadrupole_coupling_size_MHz": 4.59, "highest_NQR_line_MHz": 1.38}, "Zn3": {"Vzz_1e21_V_per_m2": 0.51, "asymmetry": 0.0, "isotope": "67Zn", "quadrupole_coupling_size_MHz": 1.49, "highest_NQR_line_MHz": 0.448}}}, "ground_state": {"method": "r²SCAN", "program": "dft", "energy_above_hull_meV_per_atom": 76, "magnetic_order": "none"}, "notes_on_the_results": {"notes": ["At Pt3, a coarser mesh of k-points changes the gradient by 11%.", "By Löwdin's projections in the DFT code, Pt1's d orbitals hold 9.21 electrons, and dxy + dx²−y² − (dxz + dyz)/2 − dz² is −0.03, with z along the axis of Vzz; Pt2's d orbitals hold 9.28 electrons, and dxy + dx²−y² − (dxz + dyz)/2 − dz² is +0.04, with z along the axis of Vzz; Pt3's d orbitals hold 9.16 electrons, and dxy + dx²−y² − (dxz + dyz)/2 − dz² is 0.00, with z along the axis of Vzz. These counts move charge from anions to cations, so they compare only between sites with like neighbours, and to about 0.03 electron. A positive imbalance makes Vzz more positive, but uneven p orbitals, which aren't counted, often outweigh it.", "The gradient at Pt1, Pt2 and Pt3 is what is left of large parts that cancel.", "At Sc, Zn1, Zn2 and Zn3, a coarser mesh of k-points may change the gradient by up to a quarter, or by 0.04 × 10²¹ V/m² where it is small.", "We haven't compared a gradient at Pt1, Pt2 and Pt3 with measurement, so the known error doesn't cover it."]}, "run_times": {"this_property": ["r²SCAN single point with electric field gradients (12 atoms, 1,125 k-points): 76 s on 4 vCPUs (Intel Xeon).", "r²SCAN single point with electric field gradients on a coarser k-mesh as a check (12 atoms, 605 k-points): 52 s on 4 vCPUs (Intel Xeon).", "r²SCAN single point (12 atoms, 605 k-points): 57 s on 4 vCPUs (Intel Xeon).", "Together these used 12 vCPU-minutes."]}}